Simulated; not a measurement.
{"material": "amorphous SiO₂/largely crystalline HfO₂ with an oxide layer of 75% P and 25% Dy", "family": "dipole layers between amorphous silica and largely crystalline hafnia", "design": {"dopant": "Dy", "codopant": "P", "share": 75}, "added_cations_1e14_per_cm2": {"Dy": 1.81, "P": 5.44}, "method": "Learned potentials made this structure. NEP89 quenched the two films, and PET-MAD relaxed them, and then, with every mass set to 25 u, melted the middle of the stack at 5000 K, held it at 3200 K for 4.5 ps, cooled it to 1400 K in 9 ps and then to 100 K, and relaxed it. r²SCAN in our DFT code at 500 eV (PAW, Γ point, dipole correction) then relaxed it for up to 12 steps, towards 0.12 eV/Å. Atoms tagged 0 stayed where the potentials put them, and those tagged 2 moved as one body. The undoped stacks' and crystalline oxides' values were calculated beforehand in our DFT code, with the same PAW files. A threshold shift is the vacuum step of a blank, which is the same stack with a layer of HfO₂, less this stack's. The learned potential is poor for open 4f shells, so it melted Y in place of Dy, and only the DFT relaxation tells the two apart. There Dy is trivalent, with its 4f electrons held in the core, so their levels are left out of the gap. In trials with P alone, no chain of bonds joined the silica to the hafnia in 3 of 16 cells. The shift of such a cell is that of two separate faces with the oxide between them, and not of a bonded gate stack.", "check_against_measurements": "This method missed its check: for six elements, differences between mean shifts were 0.32 V off, where 0.25 was allowed and predicting no change gives 0.44. That supports a large change's direction, and not its size. The other quantities are unchecked. Measured with Dy alone, in other stacks: about −0.25 V from a 1 nm cap, of which an unknown share reached the interface (Van Elshocht et al., Journal of Vacuum Science and Technology B 27, 209, 2009). No measured shift was compared for P.", "limits": "There is no silicon channel, gate metal or fixed charge, and the layer was put at the interface by hand. The potentials have no explicit long-range electrostatics. PET-MAD's energies favour large dipoles more than r²SCAN's do, so it probably exaggerates differences between layers. The slab's free faces can set its gap. The melt's height is fixed by an assumed volume for each oxide, which the added thickness mostly repeats.", "note": "This is one small glass. Its step scatters from glass to glass by 0.6 to 1.2 V, depending on the layer, so only the mean of many is a prediction. A state's shares are as our DFT code divides it among the atoms, and another division would give other shares.", "caution": "Some of these results are doubtful; see the notes after them.", "zero_of_the_shifts": "The blank only adds HfO₂ to HfO₂, which should shift nothing, yet its vacuum step lies 0.26 ± 0.05 V from that of the stack with no layer, for an unknown cause. So the zero of these shifts is unsure by about that much, and those from the blank were mostly more negative than the measured ones.", "threshold_shift_of_all_cells_V": {"mean": -0.463, "standard_error": 0.103, "cells": 126, "mean_from_the_stack_with_no_layer": -0.189}, "r2SCAN": {"vacuum_step_hafnia_less_silica_eV": -1.069, "slab_gap_eV": 4.086, "highest_filled_state_shares": {"Si": 0.0, "O": 0.96, "Hf": 0.04, "P": 0.0, "Dy": 0.0}, "lowest_empty_state_shares": {"Si": 0.0, "O": 0.37, "Hf": 0.63, "P": 0.0, "Dy": 0.0}, "threshold_shift_V": -0.843, "largest_force_left_eV_per_angstrom": 0.092, "dopants": {"Dy": {"effective_coordination_number": 4.24, "oxygen_bond_angstrom": 2.232, "share_of_its_oxygens_on_Si": 0.3, "share_of_its_oxygens_on_Hf": 0.4}, "P": {"effective_coordination_number": 3.97, "oxygen_bond_angstrom": 1.538, "share_of_its_oxygens_on_Si": 0.17, "share_of_its_oxygens_on_Hf": 0.67}}, "Si_O_Si_bridges": 44, "oxygens_on_one_Si": 9, "O_O_bonds": 0}, "structure_from_the_learned_potentials": {"cell_angstrom": [10.5, 10.5, 30.0], "elements": "Si Si O O O O Si Si O Si Si Si O O Si O O O O O Si Si Si O Si Si O O Si Si O Si O O O O O Si Si O O O O O O O O O O O Si O Si O O O Si O O O Si O O O O O O O O Si Si O O O O O O O O Hf Hf O Hf Hf O O Hf O O Hf Hf O O O Hf O O O O O O O Hf O O Hf Hf Hf Hf O O Hf Hf O O O Hf Hf O O O O O O Hf O O Hf Hf O O O O Hf O O Hf O O O Hf O Hf O O O P Dy O O O O O O P O P Dy O O O P P O O O O P O O", "tags": "01010001011101111101010101100000111011110001101110110101101000011001101012222211222222211221121212121111111222211221222111212212121221111122111111111111111111111111111111", "positions_angstrom": [[0.085, 1.847, 6.253], [1.088, 8.164, 9.279], [5.733, 1.923, 8.916], [1.372, 2.286, 11.206], [9.48, 2.924, 5.622], [9.494, 8.159, 6.193], [8.336, 3.964, 6.249], [10.051, 6.844, 14.154], [6.788, 7.422, 5.963], [3.0, 2.06, 11.072], [6.785, 2.28, 10.14], [2.815, 9.661, 11.425], [6.843, 3.628, 5.674], [3.207, 6.314, 11.997], [4.393, 7.201, 11.262], [3.78, 2.251, 12.441], [5.724, 6.313, 11.52], [9.978, 10.155, 12.346], [8.656, 5.58, 6.144], [7.484, 9.375, 12.89], [0.212, 9.227, 6.544], [0.294, 3.5, 11.288], [4.4, 2.756, 8.521], [10.312, 0.138, 17.689], [8.275, 7.118, 6.625], [8.799, 7.288, 9.697], [1.628, 8.892, 10.614], [4.267, 8.167, 5.182], [3.259, 9.254, 5.932], [3.869, 7.798, 8.3], [1.657, 8.867, 5.821], [5.261, 3.991, 5.935], [4.053, 2.747, 15.357], [8.151, 6.022, 10.407], [9.774, 7.51, 15.629], [4.216, 2.88, 5.31], [4.077, 8.7, 11.826], [8.818, 3.992, 13.648], [8.884, 8.98, 12.149], [3.55, 3.059, 9.872], [1.594, 2.156, 5.704], [10.28, 0.24, 6.057], [2.362, 7.375, 8.728], [4.637, 7.598, 9.695], [0.493, 9.544, 14.748], [8.092, 7.309, 8.245], [8.277, 1.839, 9.584], [3.212, 0.488, 10.598], [6.608, 3.927, 10.378], [3.715, 9.208, 7.502], [6.954, 5.284, 11.169], [8.552, 8.631, 10.607], [5.203, 6.975, 5.861], [9.443, 7.683, 12.924], [8.313, 3.641, 7.829], [7.472, 3.461, 14.416], [0.705, 10.387, 13.401], [0.012, 2.103, 7.855], [10.406, 7.111, 9.609], [4.516, 6.73, 7.301], [3.172, 1.799, 5.981], [5.078, 5.465, 5.235], [3.427, 1.845, 7.592], [1.171, 4.743, 11.898], [10.14, 3.672, 9.816], [3.462, 0.288, 5.425], [4.916, 3.97, 7.547], [4.541, 9.647, 17.621], [6.536, 1.592, 11.554], [9.313, 2.744, 8.723], [2.09, 5.578, 12.917], [0.502, 9.185, 8.163], [7.232, 5.67, 16.421], [4.313, 4.29, 23.005], [1.836, 2.535, 24.763], [4.646, 6.04, 24.817], [9.895, 2.533, 24.818], [1.837, 6.038, 24.764], [5.333, 8.474, 19.746], [9.547, 9.659, 16.099], [3.203, 9.537, 23.29], [7.085, 9.539, 24.762], [5.79, 7.786, 24.392], [0.539, 4.282, 24.393], [4.313, 0.788, 23.006], [1.785, 7.788, 22.805], [0.538, 7.784, 24.392], [0.831, 6.035, 20.117], [8.145, 2.425, 21.239], [0.541, 0.783, 24.393], [8.454, 9.536, 23.29], [9.493, 4.286, 19.972], [10.174, 5.609, 17.968], [9.565, 0.785, 23.005], [0.593, 1.986, 18.196], [7.036, 7.784, 22.805], [9.087, 5.535, 14.309], [1.836, 9.535, 24.763], [0.442, 0.971, 20.026], [7.087, 6.039, 24.765], [9.094, 2.567, 17.628], [2.918, 9.505, 21.193], [6.608, 5.468, 14.487], [7.588, 1.173, 19.038], [6.581, 2.031, 16.96], [1.992, 7.675, 20.656], [4.114, 4.297, 20.511], [3.202, 6.04, 23.29], [5.788, 0.786, 24.393], [4.645, 9.536, 24.817], [7.083, 2.535, 24.762], [5.777, 5.41, 17.972], [9.606, 9.906, 19.506], [9.896, 6.034, 24.815], [1.785, 4.287, 22.807], [1.158, 3.852, 18.887], [8.452, 2.533, 23.291], [8.453, 6.034, 23.29], [4.643, 2.54, 24.818], [7.964, 9.41, 20.776], [3.07, 2.635, 21.162], [5.808, 5.552, 20.198], [9.563, 4.282, 23.006], [5.742, 3.053, 20.889], [3.203, 2.539, 23.29], [7.035, 0.786, 22.806], [2.488, 1.356, 18.501], [5.788, 4.288, 24.394], [8.747, 6.735, 17.294], [7.033, 4.288, 22.807], [8.193, 6.134, 21.243], [1.786, 0.789, 22.805], [9.564, 7.785, 23.003], [6.954, 7.58, 20.59], [8.98, 8.632, 17.902], [3.258, 6.044, 21.149], [6.464, 1.218, 20.8], [0.323, 8.674, 20.227], [4.314, 7.788, 23.004], [9.895, 9.534, 24.817], [2.529, 0.845, 20.497], [4.342, 4.089, 18.543], [7.54, 4.277, 20.694], [7.39, 6.702, 18.767], [7.528, 5.029, 12.655], [7.67, 9.288, 15.417], [7.642, 2.367, 17.989], [4.491, 1.36, 17.684], [10.027, 3.42, 14.73], [9.324, 1.068, 15.31], [9.504, 3.38, 12.295], [1.002, 2.108, 16.19], [2.76, 4.694, 14.195], [0.745, 1.483, 13.795], [4.418, 8.404, 18.485], [5.124, 4.263, 13.625], [6.7, 9.084, 14.234], [5.622, 1.859, 13.415], [2.968, 8.132, 18.919], [4.8, 5.14, 15.792], [5.621, 10.14, 14.256], [4.096, 4.149, 14.793], [10.498, 2.018, 15.052], [4.857, 7.148, 17.697], [1.095, 6.536, 13.788], [6.331, 7.57, 14.234], [4.722, 0.857, 19.845], [0.169, 4.954, 19.304], [7.164, 3.728, 18.646], [2.152, 10.062, 12.833]]}, "structure_after_r2SCAN": {"cell_angstrom": [10.5, 10.5, 30.0], "elements": "Si Si O O O O Si Si O Si Si Si O O Si O O O O O Si Si Si O Si Si O O Si Si O Si O O O O O Si Si O O O O O O O O O O O Si O Si O O O Si O O O Si O O O O O O O O Si Si O O O O O O O O Hf Hf O Hf Hf O O Hf O O Hf Hf O O O Hf O O O O O O O Hf O O Hf Hf Hf Hf O O Hf Hf O O O Hf Hf O O O O O O Hf O O Hf Hf O O O O Hf O O Hf O O O Hf O Hf O O O P Dy O O O O O O P O P Dy O O O P P O O O O P O O", "tags": "01010001011101111101010101100000111011110001101110110101101000011001101012222211222222211221121212121111111222211221222111212212121221111122111111111111111111111111111111", "positions_angstrom": [[0.085, 1.847, 6.253], [1.086, 8.163, 9.275], [5.733, 1.923, 8.916], [1.36, 2.332, 11.182], [9.48, 2.924, 5.622], [9.494, 8.159, 6.193], [8.336, 3.964, 6.249], [9.973, 6.921, 14.094], [6.788, 7.422, 5.963], [2.983, 2.076, 11.052], [6.787, 2.332, 10.114], [2.787, 9.697, 11.405], [6.843, 3.628, 5.674], [3.139, 6.362, 11.972], [4.351, 7.23, 11.259], [3.754, 2.229, 12.431], [5.663, 6.308, 11.531], [9.951, 10.256, 12.3], [8.656, 5.58, 6.144], [7.437, 9.441, 12.765], [0.212, 9.227, 6.544], [0.258, 3.524, 11.263], [4.4, 2.756, 8.521], [10.134, 0.277, 17.593], [8.275, 7.118, 6.625], [8.805, 7.331, 9.687], [1.608, 8.906, 10.608], [4.267, 8.167, 5.182], [3.259, 9.254, 5.932], [3.869, 7.798, 8.3], [1.657, 8.867, 5.821], [5.261, 3.991, 5.935], [3.92, 2.807, 15.335], [8.119, 6.121, 10.454], [9.667, 7.599, 15.553], [4.216, 2.88, 5.31], [4.044, 8.731, 11.816], [8.731, 4.056, 13.563], [8.871, 9.075, 12.074], [3.56, 3.083, 9.872], [1.594, 2.156, 5.704], [10.28, 0.24, 6.057], [2.362, 7.375, 8.728], [4.634, 7.617, 9.697], [0.447, 9.645, 14.711], [8.092, 7.309, 8.245], [8.276, 1.851, 9.589], [3.184, 0.51, 10.557], [6.604, 3.99, 10.258], [3.715, 9.208, 7.502], [6.908, 5.317, 11.11], [8.589, 8.723, 10.524], [5.203, 6.975, 5.861], [9.414, 7.776, 12.854], [8.313, 3.641, 7.829], [7.408, 3.547, 14.407], [0.678, 10.476, 13.362], [0.012, 2.103, 7.855], [10.406, 7.107, 9.61], [4.516, 6.73, 7.301], [3.172, 1.799, 5.981], [5.078, 5.465, 5.235], [3.427, 1.845, 7.592], [1.09, 4.801, 11.857], [10.127, 3.705, 9.785], [3.462, 0.288, 5.425], [4.916, 3.97, 7.547], [4.278, 9.742, 17.482], [6.531, 1.709, 11.555], [9.313, 2.744, 8.723], [2.001, 5.638, 12.874], [0.502, 9.185, 8.163], [7.076, 5.8, 16.31], [4.054, 4.409, 22.871], [1.577, 2.653, 24.629], [4.386, 6.158, 24.682], [9.636, 2.651, 24.683], [1.577, 6.156, 24.629], [5.088, 8.569, 19.594], [9.452, 9.764, 16.001], [2.943, 9.655, 23.156], [6.826, 9.657, 24.627], [5.531, 7.904, 24.257], [0.28, 4.401, 24.258], [4.054, 0.906, 22.872], [1.526, 7.906, 22.67], [0.279, 7.902, 24.257], [0.546, 6.161, 20.074], [7.905, 2.537, 21.103], [0.282, 0.902, 24.258], [8.194, 9.654, 23.155], [9.251, 4.386, 19.836], [9.977, 5.755, 17.881], [9.306, 0.903, 22.871], [0.383, 2.134, 18.12], [6.776, 7.902, 22.67], [8.996, 5.621, 14.19], [1.577, 9.654, 24.629], [0.222, 1.104, 19.921], [6.828, 6.157, 24.63], [8.882, 2.682, 17.5], [2.685, 9.613, 21.059], [6.502, 5.516, 14.395], [7.373, 1.286, 18.905], [6.375, 2.121, 16.819], [1.76, 7.786, 20.53], [3.888, 4.402, 20.363], [2.943, 6.158, 23.156], [5.529, 0.904, 24.258], [4.385, 9.654, 24.682], [6.824, 2.654, 24.627], [5.575, 5.52, 17.844], [9.388, 10.043, 19.39], [9.637, 6.152, 24.68], [1.526, 4.405, 22.672], [0.961, 4.007, 18.812], [8.193, 2.652, 23.157], [8.194, 6.153, 23.155], [4.383, 2.658, 24.684], [7.722, 9.542, 20.652], [2.84, 2.751, 21.03], [5.576, 5.66, 20.04], [9.304, 4.4, 22.872], [5.508, 3.158, 20.758], [2.943, 2.657, 23.155], [6.776, 0.904, 22.671], [2.27, 1.487, 18.398], [5.528, 4.406, 24.259], [8.557, 6.88, 17.202], [6.774, 4.406, 22.673], [7.937, 6.253, 21.109], [1.526, 0.907, 22.671], [9.304, 7.904, 22.868], [6.71, 7.705, 20.463], [8.797, 8.773, 17.793], [3.022, 6.156, 21.008], [6.242, 1.322, 20.663], [0.098, 8.801, 20.093], [4.055, 7.906, 22.869], [9.636, 9.652, 24.682], [2.315, 0.962, 20.373], [4.138, 4.188, 18.407], [7.3, 4.39, 20.562], [7.176, 6.85, 18.642], [7.452, 4.97, 12.583], [7.593, 9.358, 15.288], [7.428, 2.471, 17.85], [4.259, 1.446, 17.536], [9.961, 3.52, 14.644], [9.241, 1.158, 15.171], [9.448, 3.396, 12.24], [0.879, 2.217, 16.137], [2.665, 4.725, 14.122], [0.725, 1.578, 13.745], [4.167, 8.492, 18.337], [5.03, 4.262, 13.569], [6.637, 9.142, 14.096], [5.612, 1.914, 13.406], [2.72, 8.217, 18.776], [4.685, 5.204, 15.696], [5.55, 10.186, 14.12], [3.992, 4.185, 14.726], [10.422, 2.116, 14.963], [4.62, 7.242, 17.551], [1.023, 6.598, 13.754], [6.268, 7.631, 14.093], [4.507, 0.969, 19.698], [-0.062, 5.083, 19.216], [6.936, 3.825, 18.51], [2.122, 10.13, 12.799]]}, "notes_on_the_results": {"known_limit": "Where our DFT code holds a lanthanide's 4f shell in the core, it uses pslibrary's PAW files with an added f projector. That projector was set by agreement with VASP, so a repeat in VASP isn't wholly independent. "}, "run_times": ["melt and quench of 2 cells with the learned potential PET-MAD, 64 runs (170 atoms): 3,767 to 6,128 s each on 4 vCPUs (AMD EPYC).", "r²SCAN relaxation in our DFT code, 128 runs (170 atoms): 126 to 942 s each on 16 vCPUs (AMD EPYC, Intel Xeon).", "HSE06 single point in our DFT code, 4 runs (170 atoms): 458 to 932 s each on 16 vCPUs (AMD EPYC, Intel Xeon)."]}